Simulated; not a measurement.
{"property": "migration barrier, by several methods", "host": "BN", "host_structure": "zinc-blende", "defect": "interstitial P", "charge": -1, "unpaired_electrons": 0, "definition": "The highest point of the lowest path that was found on which the guest can travel without end in at least one direction, counted from the defect's lowest form (a form is a relaxed local minimum), at a fixed charge and spin. As for diffusion in equilibrium, the path needn't pass through that form, though a guest that starts there has to get out of it first. The guest may take a host atom's site while that atom stays beside it (within 3.3 Å for the lowest form, unless the path has a lower one, and about 4.7 Å on the way, or 0.3 Å more in the larger cell). It leaves out the energy to form the defect, and any trapping at others. That path is r²SCAN's, for travel in all three dimensions. A rough first look in r²SCAN tried the charges +5, +3, +1 and −1. This one was taken as the lowest of those over part of the gap. It needn't be the stable one at a given Fermi level.", "in_every_method": "The structures are r²SCAN's, in fixed supercells on the host's r²SCAN lattice, and the other methods' values are at those. A method shares the doubts of those that it builds on. There is no zero-point, thermal or spin–orbit term, and the two functionals have no added dispersion term. The values are for supercells with no spin polarisation, and a state with opposite moments on two parts of the defect can be lower. A charged cell has a uniform background, and no correction, which would nearly cancel in a barrier.", "check_against_measurements": "Only the two functionals were set against measurements of anything like this defect. The search can miss a lower form or path, which no later method would mend, and a measured barrier can include trapping or be along a harder direction.", "methods": [{"method": "r²SCAN", "program": "dft", "how": "Plane-wave PAW DFT, on the host's r²SCAN lattice, with the supercell fixed and all atoms free. Forms were relaxed from many starts and joined by climbing-image elastic bands, in r²SCAN at 420 eV, in 128 sites with one mean-value k-point. The search then went on from its low forms and hops in 432 sites with the Γ point. In all it took 161 relaxations and 162 bands in r²SCAN. r²SCAN's barrier is from single points on the deciding structures, at 520 eV with one mean-value k-point. Those runs were made earlier, and aren't among the times below.", "known_error": "It missed 10 loosely measured barriers of interstitials, most in nitrides, by 0.43 eV on average (at worst 1.15 too low).", "doubts": ["Some of these results are doubtful; see the notes after them."], "barrier_eV": 5.47, "notes_on_the_results": {"doubts": ["The r²SCAN search in the smaller supercell gave a path whose top lies 0.3 eV above this path's highest saddle in that same cell. The larger one's search is lighter, so a still lower path is likelier than usual."]}}, {"method": "HSE06", "program": "dft", "how": "r²SCAN's value, plus the change from r²SCAN to HSE06 in self-consistent single points, in 128 sites at 520 eV with one mean-value k-point.", "known_error": "With its own structures it did about as well as r²SCAN on those.", "barrier_eV": 5.73}, {"method": "RPA+ on r²SCAN's orbitals", "program": "dft", "how": "r²SCAN's value, plus the change from r²SCAN to exact exchange with random-phase correlation and a local short-range correction, evaluated once on r²SCAN's orbitals. That is for the whole cell of 128 sites at 500 eV, without the cores' correlation, at the one k-point (½, ½, 0).", "known_error": "It wasn't checked on this sort of defect, and was no nearer than r²SCAN to other guests' measured barriers. Another k-point moved its change by up to 0.24 eV in a test with a small gap, and by 0.03 or less in four others.", "barrier_eV": 5.74, "each_run_with_its_scf": ["15.7 minutes on 32 vCPUs, with 21 GiB", "13.8 minutes on 32 vCPUs, with 21 GiB"]}, {"method": "RPA+ on HSE06's orbitals", "program": "dft", "how": "HSE06's value, plus the change from HSE06 to exact exchange with random-phase correlation and a local short-range correction, evaluated once on HSE06's orbitals. That is for the whole cell of 128 sites at 500 eV, without the cores' correlation, at the one k-point (½, ½, 0).", "known_error": "It wasn't checked on this sort of defect, and was no nearer than r²SCAN to other guests' measured barriers. Other k-points moved its change by up to 0.05 eV in five hops in Si and Ge.", "barrier_eV": 5.75, "each_run_with_its_scf": ["18.3 minutes on 32 vCPUs, with 27 GiB", "16.0 minutes on 32 vCPUs, with 27 GiB"]}, {"method": "CCSD(T) embedded in RPA+", "program": "dft", "how": "The value in RPA+ on HSE06's orbitals, plus the change when coupled cluster with singles, doubles and perturbative triples replaces it for 46 electrons on and around 1 P, 9 B and 5 N, in the same cell and at the same k-point. It keeps about 8 to 11 virtual natural orbitals for each occupied one, with an MP2 correction for more. The rest of the crystal stays in RPA+.", "known_error": "It wasn't checked on this sort of defect, and was no nearer than r²SCAN to other guests' measured barriers. A larger region or more virtual orbitals moved it by up to 0.03 eV in five simple closed-shell hops.", "barrier_eV": 5.69, "each_run_with_its_scf_and_rpa": ["34.1 minutes on 32 vCPUs, with 27 GiB", "33.2 minutes on 32 vCPUs, with 27 GiB"]}], "warnings_in_those_runs": {"correlation_precision": "With these settings, the correlated method runs partly below double precision."}, "structures": {"about": "r²SCAN's places in the smaller cell, in Å, of the atoms near the change, at the minimum and then at the saddle, where like atoms are paired by nearness. The saddle needn't lie beside the minimum, so the arrows needn't show a single hop, and an atom's periodic image may be nearer to the guest than the place that is shown. A star marks CCSD(T)'s region.", "unit_cell_ang": [[3.61, 0.0, 0.0], [0.0, 3.61, 0.0], [0.0, 0.0, 3.61]], "supercell_ang": [[0.0, 7.219, 7.219], [7.219, 0.0, 7.219], [7.219, 7.219, 0.0]], "atoms": ["P* 0.00 0.00 0.00 → 0.07 0.79 -0.66", "B* -0.97 1.08 -1.08 → -1.58 0.72 -0.69", "N* -0.64 -1.75 1.76 → 0.12 -1.85 1.84", "N* 0.65 -1.60 1.59 → 0.06 -0.70 0.19", "B* -1.09 -2.67 2.67 → -0.86 -2.61 2.61", "B* -1.28 -0.89 0.89 → -1.32 -0.52 0.41", "B* 1.04 -0.94 -1.09 → 0.84 -1.11 -0.88", "B* 1.13 -2.61 0.75 → 0.93 -2.65 0.86", "B* 1.13 -0.76 2.61 → 0.90 -0.83 2.57", "N* -1.83 1.93 -0.10 → -1.99 1.99 -0.04", "N* -1.83 0.10 -1.93 → -1.98 0.03 -1.97", "N* 0.00 1.94 -1.94 → 0.23 1.98 -1.95", "B* 1.04 1.10 0.94 → 1.03 1.23 0.81", "B* -2.76 1.03 0.81 → -2.80 1.02 0.84", "B* -2.75 -0.81 -1.03 → -2.83 -0.85 -1.05", "N 1.98 -1.76 -0.19 → 1.91 -1.81 -0.10", "N -1.91 -1.72 3.58 → -1.79 -1.71 3.51", "N -1.91 -3.58 1.72 → -1.79 -3.51 1.71", "N 1.98 0.19 1.76 → 1.82 0.13 1.66", "N 1.84 0.10 -1.93 → 1.88 0.14 -1.91", "N -3.64 0.11 -0.11 → -3.72 0.09 -0.10", "N -1.96 -1.75 -0.16 → -1.96 -1.76 -0.17", "N -1.96 0.16 1.75 → -1.87 0.12 1.72", "N 1.89 -3.56 1.70 → 1.83 -3.55 1.72", "N 1.89 -1.70 3.56 → 1.82 -1.70 3.50", "B 0.91 2.81 -1.01 → 1.03 2.90 -1.01", "N 1.84 1.93 -0.10 → 1.97 2.05 -0.08", "N 0.01 -1.75 -1.94 → -0.02 -1.77 -1.94", "B 0.91 1.01 -2.81 → 1.01 1.02 -2.84", "N -0.01 -3.48 3.48 → 0.02 -3.55 3.55", "B 2.79 -0.79 0.79 → 2.72 -0.80 0.78", "B -2.70 2.81 -1.00 → -2.76 2.83 -0.99", "B -2.70 1.00 -2.81 → -2.76 0.99 -2.83", "B -0.89 2.83 -2.83 → -0.87 2.78 -2.77", "B -0.91 -2.60 -0.98 → -0.95 -2.63 -1.00", "B -2.78 -0.79 2.65 → -2.70 -0.81 2.61", "B -2.77 -2.65 0.79 → -2.71 -2.60 0.81", "N 0.02 -3.47 -0.07 → -0.01 -3.51 -0.09", "B 2.75 -2.62 2.62 → 2.71 -2.61 2.60", "N 0.02 0.07 3.47 → 0.00 0.10 3.48", "B -0.89 2.80 0.80 → -0.93 2.82 0.80", "B -0.89 -0.80 -2.80 → -0.92 -0.80 -2.79", "N 0.01 1.94 1.75 → 0.01 1.96 1.71", "N -3.61 1.90 -1.91 → -3.64 1.91 -1.91", "B 2.72 1.00 -1.00 → 2.78 1.03 -1.00", "B 0.91 -2.59 4.39 → 0.92 -2.60 4.40", "B -0.90 -0.82 4.38 → -0.89 -0.80 4.39", "B 0.91 -4.39 2.59 → 0.92 -4.42 2.62", "B -0.90 -4.39 0.82 → -0.90 -4.40 0.81", "B -0.91 0.98 2.60 → -0.90 0.99 2.58", "N -1.80 3.71 -1.91 → -1.79 3.69 -1.89", "N -1.80 1.91 -3.71 → -1.79 1.89 -3.68", "N 0.01 3.71 -0.10 → 0.02 3.71 -0.11", "N 0.01 0.10 -3.71 → 0.01 0.11 -3.68", "N 3.65 -1.71 1.70 → 3.62 -1.70 1.70", "N -3.64 -1.71 1.71 → -3.62 -1.70 1.71", "B -4.52 1.01 -1.01 → -4.56 1.00 -1.01"]}, "run_times": ["r²SCAN single point, in the DFT code, 2 runs (129 atoms): 8 s each on 16 vCPUs (AMD EPYC).", "HSE06 single point, in the DFT code, 2 runs (129 atoms): 29 to 31 s each on 16 vCPUs (AMD EPYC).", "RPA+ single point on r²SCAN's orbitals, in the DFT code, 2 runs (129 atoms): 827 to 942 s each on 32 vCPUs (AMD EPYC).", "RPA+ single point on HSE06's orbitals, in the DFT code, 2 runs (129 atoms): 964 to 1,098 s each on 32 vCPUs (AMD EPYC).", "CCSD(T) within RPA+ single point on HSE06's orbitals, in the DFT code, 2 runs (129 atoms): 1,993 to 2,045 s each on 32 vCPUs (AMD EPYC)."]}